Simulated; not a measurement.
{"formula": "KLiCo2Cl6", "space_group": "C2/c", "property": "Bader charges", "method": {"name": "r²SCAN+U+rVV10 (U = 2.3 eV on Co), with Bader's analysis of the density", "program": "our DFT code", "known_error": "In our tests on over 100 crystals, our DFT code's and VASP's mean charges of an element differed by 0.01 e in the median, and by about 0.3 e at most, in perchlorates, where our DFT code's match a calculation with all the electrons."}, "notes": ["Sites are numbered by element in the order of the structure's list, and are given only where an element's atoms differ by 0.05 e or more.", "A Bader charge is not an oxidation state: in a salt it's usually smaller, and in an alloy it also counts how the atoms share the space.", "Our own script averages the atoms' charges, and gives any maximum of the density on a bond between two like atoms of a non-metal or metalloid to those atoms.", "The remaining notes are on the crystal's structure and ground state.", "In our tests on five chlorides and bromides, the gap in r²SCAN with a U was up to 1.5 eV too narrow.", "r²SCAN+U+rVV10 can choose the wrong magnetic order, or give one to a crystal that really has none."], "caution": "The crystal's structure or ground state is in some doubt; see the notes after the results.", "values": {"mean_charges_e": {"K": 0.87, "Li": 0.9, "Co": 1.24, "Cl": -0.71}, "charges_of_unlike_sites_e": {"Cl1": -0.74, "Cl2": -0.74, "Cl3": -0.65}, "mean_basin_volumes_Å3": {"K": 20.8, "Li": 3.6, "Co": 13.0, "Cl": 31.6}}, "structure": {"cell": {"a": 15.473, "b": 11.577, "c": 6.995, "beta": 129.65}, "sites": [["K", "4e", 0, 0.1892, 0.25], ["Li", "4e", 0, 0.8442, 0.25], ["Co", "8f", 0.1865, 0.433, -0.0029], ["Cl", "8f", 0.1378, 0.2724, 0.0932], ["Cl", "8f", 0.1253, 0.0411, 0.742], ["Cl", "8f", 0.1183, 0.4187, 0.5906]], "relaxed_in": "r²SCAN+U+rVV10 (U = 2.3 eV on Co)", "starting_structure": "a calculated one from the Alexandria database"}, "ground_state": {"method": "r²SCAN+U+rVV10", "program": "our DFT code", "energy_above_hull_meV_per_atom": 65, "magnetic_order": "antiferromagnetic"}, "notes_on_the_results": {"notes": ["The remaining notes are on the crystal's structure and ground state.", "The crystal's relaxation moved far from the starting structure."]}, "run_times": {"this_property": ["Our DFT code, r²SCAN+U+rVV10 single point with Bader charges (20 atoms, 90 k-points, spin-polarised): 4.5 min on 16 vCPUs (Intel Xeon)."]}}